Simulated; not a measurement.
{"formula": "SrPd3O6", "space_group": "Cmmm", "property": "phonon spectrum", "method": {"name": "harmonic phonons by finite displacements in r²SCAN", "program": "The DFT code for the forces and phonopy 4.13 for the interpolation, with our own scripts for the force constants and sums", "known_error": "In our tests on crystals that r²SCAN makes metals without moments, the entropy at 298 K was typically 2% from the measured one and at worst 13% too low (13 crystals), the highest optical frequency at Γ, without any longitudinal shift, typically 4% and at worst 14% (14), and the zone's boundary wasn't tested."}, "notes": ["The force constants are from frozen waves at 9 distinct wavevectors, on a superlattice that is at least 12 Å across.", "The electrons are smeared by 0.15 eV, which weakens any anomaly that comes from the Fermi surface.", "The sums over the modes are given whether or not the crystal survives to each temperature, and leave out anharmonicity, thermal expansion and the electrons' part.", "The k-points can move a metal's low modes far: in our tests a denser mesh raised one by half in one metal, and made a large imaginary one real in another.", "An instability that the Fermi surface causes between the calculated wavevectors could be missed, as could a weak one to a uniform strain.", "The Debye temperature is that of a Debye spectrum with the same mean frequency, and can lie far from the usual one, which rests on the sound waves.", "The dispersion's lines are in the reciprocal axes of the conventional cell, and run from Γ up to the wave that doubles the primitive cell. A point with * is interpolated, which is least sure for the lowest branches, and can make a real mode imaginary.", "Wavevectors q are in the reciprocal axes of the conventional cell. After ≡ comes the shortest equivalent one."], "caution": "Some of these results are doubtful; see the notes after them.", "values": {"has_imaginary_modes": false, "highest_frequency_cm-1": 638, "optical_frequencies_at_gamma_cm-1": [109, 129, 140, 140, 155, 181, 245, 269, 281, 285, 314, 350, 388, 428, 435, 453, 478, 509, 516, 527, 558, 565, 597, 601, 606, 624, 629], "frequencies_at_zone_boundary_cm-1": {"q = (1/2, 1/2, 0)": [61, 82, 95, 108, 121, 145, 153, 172, 196, 203, 229, 260, 301, 305, 353, 406, 430, 458, 461, 462, 468, 506, 522, 553, 572, 574, 616, 622, 634, 635], "q = (1, 0, 0) ≡ (0, 1, 0)": [73, 84, 100, 108, 125, 144, 171, 172, 191, 196, 201, 264, 291, 310, 363, 425, 433, 459, 463, 466, 470, 474, 476, 563, 588, 594, 601, 606, 630, 638], "q = (0, 0, 1/2)": [80, 134, 141, 173, 178, 185, 190, 203, 214, 282, 286, 297, 305, 386, 413, 413, 415, 417, 419, 458, 474, 478, 489, 528, 556, 575, 596, 605, 622, 633], "q = (1, 0, 1/2)": [89, 106, 128, 154, 173, 189, 190, 216, 239, 291, 300, 302, 322, 344, 370, 441, 445, 449, 455, 462, 473, 478, 491, 519, 560, 567, 601, 602, 624, 626], "q = (1/2, 1/2, 1/2)": [102, 126, 133, 153, 170, 185, 204, 225, 239, 252, 290, 292, 323, 355, 394, 415, 419, 448, 451, 475, 479, 486, 500, 512, 535, 541, 615, 618, 625, 629]}, "dispersion_cm-1": {"(ζ, 0, 0)": {"ζ = 0": [0, 0, 0, 109, 129, 140, 140, 155, 181, 245, 269, 281, 285, 314, 350, 388, 428, 435, 453, 478, 509, 516, 527, 558, 565, 597, 601, 606, 624, 629], "ζ = 1/2*": [57, 80, 108, 110, 119, 143, 151, 155, 194, 226, 233, 248, 301, 305, 349, 413, 433, 442, 447, 468, 499, 508, 509, 552, 560, 597, 598, 627, 634, 635], "ζ = 1": [73, 84, 100, 108, 125, 144, 171, 172, 191, 196, 201, 264, 291, 310, 363, 425, 433, 459, 463, 466, 470, 474, 476, 563, 588, 594, 601, 606, 630, 638]}, "(0, ζ, 0)": {"ζ = 0": [0, 0, 0, 109, 129, 140, 140, 155, 181, 245, 269, 281, 285, 314, 350, 388, 428, 435, 453, 478, 509, 516, 527, 558, 565, 597, 601, 606, 624, 629], "ζ = 1/2*": [40, 55, 104, 104, 133, 134, 149, 158, 162, 227, 252, 272, 288, 312, 375, 380, 436, 441, 464, 465, 485, 499, 508, 570, 575, 589, 598, 616, 627, 630], "ζ = 1": [73, 84, 100, 108, 125, 144, 171, 172, 191, 196, 201, 264, 291, 310, 363, 425, 433, 459, 463, 466, 470, 474, 476, 563, 588, 594, 601, 606, 630, 638]}, "(0, 0, ζ)": {"ζ = 0": [0, 0, 0, 109, 129, 140, 140, 155, 181, 245, 269, 281, 285, 314, 350, 388, 428, 435, 453, 478, 509, 516, 527, 558, 565, 597, 601, 606, 624, 629], "ζ = 1/4": [61, 76, 119, 134, 143, 164, 186, 211, 217, 231, 242, 273, 311, 356, 379, 421, 428, 432, 436, 448, 490, 514, 535, 559, 572, 578, 586, 602, 619, 626], "ζ = 1/2": [80, 134, 141, 173, 178, 185, 190, 203, 214, 282, 286, 297, 305, 386, 413, 413, 415, 417, 419, 458, 474, 478, 489, 528, 556, 575, 596, 605, 622, 633]}}, "density_of_states": {"bin_width_cm-1": 40, "percent_of_modes": [0, 2, 6, 10, 8, 7, 5, 5, 3, 4, 7, 11, 7, 5, 7, 12]}, "mean_frequency_cm-1": 365, "mean_frequency_by_element_cm-1": {"Sr": 157, "Pd": 230, "O": 468}, "debye_temperature_of_the_mean_frequency_K": 701, "widest_gap_cm-1": 0, "zero_point_energy_meV_per_atom": 67.9, "vibrational_free_energy_meV_per_atom": {"50 K": 68, "100 K": 67, "200 K": 58, "298 K": 43, "600 K": -39, "1000 K": -203}, "vibrational_entropy_J_per_K_mol_atoms": {"50 K": 1.0, "100 K": 4.1, "200 K": 11.5, "298 K": 18.2, "600 K": 33.1, "1000 K": 45.3}, "isochoric_heat_capacity_J_per_K_mol_atoms": {"50 K": 2.4, "100 K": 7.0, "200 K": 14.6, "298 K": 18.9, "600 K": 23.1, "1000 K": 24.3}, "isochoric_specific_heat_at_298_K_J_per_g_K": 0.376, "mean_on_site_force_constant_N_per_m": {"Sr": 157, "Pd": 432, "O": 222}, "rms_displacement_along_one_axis_at_298_K_Å": {"Sr": 0.078, "Pd": 0.056, "O": 0.072}, "rms_displacement_along_one_axis_at_0_K_Å": {"Sr": 0.039, "Pd": 0.03, "O": 0.051}, "rms_displacement_by_axis_at_298_K_Å": {"Sr": {"a": 0.089, "b": 0.072, "c": 0.072}, "Pd": {"a": 0.053, "b": 0.055, "c": 0.062}, "O": {"a": 0.067, "b": 0.069, "c": 0.08}}}, "structure": {"cell": {"a": 7.314, "b": 10.38, "c": 3.192}, "sites": [["Sr", "2a", 0, 0, 0], ["Pd", "2b", 0.5, 0, 0], ["Pd", "4f", 0.25, 0.25, 0.5], ["O", "4j", 0, 0.1751, 0.5], ["O", "8p", 0.201, 0.3695, 0]], "relaxed_in": "r²SCAN", "starting_structure": "a calculated one, made by putting other elements into a structure from the Materials Project or the Crystallography Open Database and relaxing it with the learned potential PET-OMat"}, "ground_state": {"method": "r²SCAN", "program": "dft", "energy_above_hull_meV_per_atom": 0, "magnetic_order": "none"}, "notes_on_the_results": {"notes": ["The zone's boundary is listed only where a wave doubles the cell. The softest mode there has 42% of its kinetic energy on Sr, 36% on Pd and 21% on O, and moves the atoms mostly along c. Sr moves furthest.", "The spectrum has no gap wider than 6 cm⁻¹.", "It's calculated as a metal, without LO–TO splitting, so if the real crystal has a gap, the top of each band of modes may be too low.", "The remaining notes are on the crystal's structure and ground state.", "The ground state's bands, in r²SCAN, touch or overlap only slightly, and that functional can close a real gap."]}, "run_times": {"this_property": ["r²SCAN single point (10 atoms, 576 k-points): 26 s on 4 vCPUs (AMD EPYC).", "r²SCAN single point, 66 runs: from 16 s (10 atoms, 576 k-points) to 2.0 min (40 atoms, 144 k-points) on 16 vCPUs, summing to 50 min.", "phonopy, phonon spectrum and thermal properties from given force constants (10 atoms): 2 s on 4 vCPUs (AMD EPYC).", "phonopy, phonon density of states from given force constants (10 atoms): 2 s on 4 vCPUs (AMD EPYC).", "phonopy, phonon dispersion from given force constants (10 atoms): 1 s on 4 vCPUs (AMD EPYC).", "Together these used 13 vCPU-hours."]}}